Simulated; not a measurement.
{"formula": "AgCu2SnF8", "space_group": "C2/m", "property": "band gap", "method": {"name": "HSE06, without phonons or spin–orbit coupling", "program": "dft", "known_error": "In our tests on 44 magnetic insulators of 3d metals, HSE06 missed the measured gap, mostly an edge of absorption, by 0.7 eV on average, and was usually too wide."}, "notes": ["The least direct gap is taken within one spin.", "HSE06's band edges were sought on its k-mesh, at points where the ground state's bands lie at or near their edges, and where its own levels pointed to a narrower gap. So a place that symmetry doesn't fix is usually taken from those bands, and is only rough.", "HSE06 with spin–orbit coupling isn't set up here for magnets.", "Spin–orbit coupling, which is left out, may change this gap.", "Coordinates of k are in the reciprocal axes of the conventional cell.", "The remaining notes are on the crystal's structure and ground state.", "Without a U, r²SCAN can turn an insulating oxide or halide with moments into a metal.", "r²SCAN can give a metal moments that are too large, or that the real one lacks, and can choose the wrong order."], "structure": {"cell": {"a": 7.096, "b": 6.8, "c": 7.127, "beta": 100.57}, "sites": [["Ag", "2a", 0, 0, 0], ["Cu", "4i", 0.4779, 0, 0.7753], ["Sn", "2c", 0, 0, 0.5], ["F", "4i", 0.2853, 0, 0.5341], ["F", "4i", 0.3205, 0, 0.005], ["F", "8j", 0.0176, 0.2029, 0.7016]], "relaxed_in": "r²SCAN", "starting_structure": "a calculated one from the Alexandria database"}, "values": {"band_gap_eV": 0.16, "gap_type": "indirect", "valence_top_at": "zone-boundary point k = (0.5, 0.5, 0)", "conduction_bottom_at": "Γ", "least_direct_gap_eV": 0.24, "least_direct_gap_at": "near k = (0.61, 0, 0.1)", "band_gap_with_spin_orbit_eV": null, "sizes_of_the_largest_moments_within_atomic_spheres_μB": {"Cu": 0.44}}, "ground_state": {"method": "r²SCAN", "program": "dft", "energy_above_hull_meV_per_atom": 91, "band_gap_eV": 0.0, "band_gap_with_spin_orbit_eV": 0.0, "magnetic_order": "ferromagnetic"}, "notes_on_the_results": {"notes": ["Both edges belong to the minority spin.", "The remaining notes are on the crystal's structure and ground state.", "The ground state's Fermi level lies about 0.3 eV above a gap of about 0.6 eV, with 1 electron between them for every 12 atoms."]}, "run_times": {"this_property": ["HSE06 single point with band energies, 3 runs (12 atoms, 96 k-points, spin-polarised): from 80 s (bands at 10 k-points) to 93 s (bands at 9 k-points) on 16 vCPUs (AMD EPYC), summing to 4.4 min.", "PBEsol+U single point, 2 runs (12 atoms, 16 k-points, spin-polarised): 5 to 7 s each on 4 vCPUs (AMD EPYC).", "PBEsol+U search for the lowest filling of the orbitals (12 atoms, 16 k-points, spin-polarised, light settings): 7 s on 4 vCPUs (AMD EPYC).", "HSE06 single point with band energies (12 atoms, 96 k-points, bands at 9 k-points, spin-polarised): 5.6 min on 16 vCPUs (AMD EPYC).", "Together these used 2.7 vCPU-hours."]}}